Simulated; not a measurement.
{"formula": "ScRhCl6", "space_group": "C2", "property": "Bader charges", "method": {"name": "r²SCAN+rVV10, with Bader's analysis of the density", "program": "our DFT code", "known_error": "In our tests on over 100 crystals, our DFT code's and VASP's mean charges of an element differed by 0.01 e in the median, and by about 0.3 e at most, in perchlorates, where our DFT code's match a calculation with all the electrons."}, "notes": ["A Bader charge is not an oxidation state: in a salt it's usually smaller, and in an alloy it also counts how the atoms share the space.", "Our own script averages the atoms' charges, and gives any maximum of the density on a bond between two like atoms of a non-metal or metalloid to those atoms.", "The remaining notes are on the crystal's structure and ground state.", "In our tests on compounds of Rh, Ir, Pd, Pt or Au with oxygen or a halogen, the gap in r²SCAN+rVV10 was typically 30 to 50% narrower than HSE06's, which may itself be too wide."], "values": {"mean_charges_e": {"Sc": 2.01, "Rh": 1.01, "Cl": -0.5}, "mean_basin_volumes_Å3": {"Sc": 9.5, "Rh": 13.2, "Cl": 27.4}}, "structure": {"cell": {"a": 6.094, "b": 10.53, "c": 6.165, "beta": 108.77}, "sites": [["Sc", "2a", 0, 0, 0], ["Rh", "2a", 0, 0.333, 0], ["Cl", "4c", 0.2278, 0.1749, 0.239], ["Cl", "4c", 0.2372, 0.336, 0.7651], ["Cl", "4c", 0.238, 0.4883, 0.2368]], "relaxed_in": "r²SCAN+rVV10", "starting_structure": "a calculated one from the Open Quantum Materials Database"}, "ground_state": {"method": "r²SCAN+rVV10", "program": "our DFT code", "energy_above_hull_meV_per_atom": 17, "magnetic_order": "none"}, "run_times": {"this_property": ["Our DFT code, r²SCAN+rVV10 single point with Bader charges (8 atoms, 6×6×6 k-mesh): 33 s on 4 vCPUs (Intel Xeon)."]}}